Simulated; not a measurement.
{"formula": "C10H9Cl2NO3", "space_group": "P-1", "property": "Bader charges", "method": {"name": "r²SCAN+rVV10, with Bader's analysis of the density", "program": "our DFT code", "known_error": "In our tests on over 100 crystals, our DFT code's and VASP's mean charges of an element differed by 0.01 e in the median, and by about 0.3 e at most, in perchlorates, where our DFT code's match a calculation with all the electrons."}, "notes": ["Sites are numbered by element in the order of the structure's list, and are given only where an element's atoms differ by 0.05 e or more.", "A Bader charge is not an oxidation state: in a salt it's usually smaller, and in an alloy it also counts how the atoms share the space.", "Our own script averages the atoms' charges, and gives any maximum of the density on a bond between two like atoms of a non-metal or metalloid to those atoms.", "The remaining notes are on the crystal's structure and ground state.", "In a crystal of molecules, the gap in r²SCAN+rVV10 was typically 35 to 45% narrower than by G₀W₀ in our tests."], "values": {"mean_charges_e": {"C": 0.39, "H": 0.19, "O": -1.25, "N": -1.34, "Cl": -0.25}, "charges_of_unlike_sites_e": {"C1": 1.51, "C2": 0.05, "C3": 0.42, "C4": 0.01, "C5": 0.06, "C6": 0.06, "C7": 0.03, "C8": 0.0, "C9": 0.04, "C10": 1.67, "H1": 0.06, "H2": 0.08, "H3": 0.11, "H4": 0.1, "H5": 0.07, "H6": 0.66, "H7": 0.09, "H8": 0.5, "H9": 0.06}, "mean_basin_volumes_Å3": {"C": 8.6, "H": 5.2, "O": 17.2, "N": 14.2, "Cl": 29.3}}, "structure": {"cell": {"a": 4.811, "b": 8.6, "c": 13.258, "alpha": 72.91, "beta": 81.43, "gamma": 83.78}, "sites": [["C", "2i", 0.0528, 0.0177, 0.1727], ["C", "2i", 0.063, 0.2389, 0.4626], ["C", "2i", 0.0706, 0.176, 0.2979], ["C", "2i", 0.0948, 0.7617, 0.1169], ["C", "2i", 0.151, 0.7071, 0.7287], ["C", "2i", 0.1567, 0.6431, 0.5612], ["C", "2i", 0.1798, 0.1484, 0.3939], ["C", "2i", 0.2344, 0.915, 0.1103], ["C", "2i", 0.2568, 0.6181, 0.658], ["C", "2i", 0.282, 0.6495, 0.0646], ["H", "2i", 0.0302, 0.6926, 0.1991], ["H", "2i", 0.0997, 0.2112, 0.9204], ["H", "2i", 0.2322, 0.6829, 0.8038], ["H", "2i", 0.2436, 0.5729, 0.507], ["H", "2i", 0.2681, 0.9882, 0.0273], ["H", "2i", 0.2992, 0.4391, 0.039], ["H", "2i", 0.3509, 0.0568, 0.4143], ["H", "2i", 0.4078, 0.0602, 0.2242], ["H", "2i", 0.4418, 0.8853, 0.1374], ["O", "2i", 0.1713, 0.5117, 0.0769], ["O", "2i", 0.2048, 0.9641, 0.8274], ["O", "2i", 0.4848, 0.3158, 0.9851], ["N", "2i", 0.1948, 0.0848, 0.2286], ["Cl", "2i", 0.197, 0.2058, 0.5823], ["Cl", "2i", 0.479, 0.5348, 0.3065]], "relaxed_in": "r²SCAN+rVV10", "starting_structure": "a measured one from the Crystallography Open Database"}, "ground_state": {"method": "r²SCAN+rVV10", "program": "our DFT code", "energy_above_hull_meV_per_atom": 227, "magnetic_order": "none"}, "notes_on_the_results": {"notes": ["The remaining notes are on the crystal's structure and ground state.", "Its volume ends 7% smaller than in the measured structure from which it began. The calculation leaves out thermal and zero-point expansion."]}, "run_times": {"this_property": ["Our DFT code, r²SCAN+rVV10 single point with Bader charges (50 atoms, 96 k-points): 26 s on 16 vCPUs (AMD EPYC)."]}}